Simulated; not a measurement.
{"series": "exchange with a surface group, as the crystal changes (reaction: H₂(g) + Cl* → H* + HCl(g); face: (001)-β2(2×4); cover of the other sites: none; site: a threefold atom at the trench's edge and the dimer atom that it bears; other atom's group: H)", "what_changes": "the crystal", "about": "These values are gathered from the members' own records, and the series may have further members that aren't given here. A pair of members is compared in the methods that have both. The methods disagree on it if two put it in opposite orders, each by more than any stated margin, and it's otherwise too close to tell if one is within that margin. Signs are counted likewise. A percentage is null where the mean size is within the margin. Agreement between methods doesn't show that they're right.", "quantities": [{"quantity": "the barrier from the lowest earlier minimum on the surface to the saddle, in eV", "methods_and_checks": ["Plane-wave PAW DFT on slabs in the DFT code, with no zero-point terms. A learned potential proposed the structures, r²SCAN+rVV10 converged them, and any other method is a single point on those. This sort of step hasn't been checked against measurements. Where 17 of our saddles' energies from the gas were set against experiments, mostly for small molecules on silicon and metals, r²SCAN+rVV10 was off by 0.38 eV on average (70% of their mean size), and too low in 16. On the same structures the error was 0.30 eV (55%) in rev-vdW-DF2, 0.28 eV (51%) in RPBE. RPBE has no dispersion term, so can put a state that dispersion binds, as it does a large adsorbed molecule, far too high. The methods' agreement is therefore also counted without it."], "members": [{"member": "GaAs, at a surface Ga atom at the trench's edge", "r²SCAN+rVV10": 1.5, "HSE06-D3(BJ)": 1.52, "rev-vdW-DF2": 1.36, "RPBE": 1.69, "ωB97M-V": 1.64}, {"member": "InAs, at a surface In atom at the trench's edge", "r²SCAN+rVV10": 1.04, "HSE06-D3(BJ)": 1.08, "rev-vdW-DF2": 1.03, "RPBE": 1.37}], "agreement": {"margin": 0.03, "all methods but RPBE": {"on_each_member's_sign": {"agree": 2, "disagree": 0}, "on_each_pair's_order": {"agree": 1, "disagree": 0}}, "all methods": {"on_each_member's_sign": {"agree": 2, "disagree": 0}, "on_each_pair's_order": {"agree": 1, "disagree": 0}}, "HSE06-D3(BJ) against r²SCAN+rVV10": {"on_each_member's_sign": {"agree": 2, "disagree": 0}, "on_each_pair's_order": {"agree": 1, "disagree": 0}, "mean_difference": 0.03, "mean_absolute_difference_as_percent_of_the_mean_size": 2.4, "mean_absolute_difference_in_changes_between_members_as_percent_of_their_mean_size": 4.3}, "rev-vdW-DF2 against r²SCAN+rVV10": {"on_each_member's_sign": {"agree": 2, "disagree": 0}, "on_each_pair's_order": {"agree": 1, "disagree": 0}, "mean_difference": -0.075, "mean_absolute_difference_as_percent_of_the_mean_size": 5.9, "mean_absolute_difference_in_changes_between_members_as_percent_of_their_mean_size": 28.3}, "RPBE against r²SCAN+rVV10": {"on_each_member's_sign": {"agree": 2, "disagree": 0}, "on_each_pair's_order": {"agree": 1, "disagree": 0}, "mean_difference": 0.26, "mean_absolute_difference_as_percent_of_the_mean_size": 20.5, "mean_absolute_difference_in_changes_between_members_as_percent_of_their_mean_size": 30.4}}}, {"quantity": "the largest rise on the whole way from the reactants to the products, any desorption included, in eV", "methods_and_checks": ["Plane-wave PAW DFT on slabs in the DFT code, with no zero-point terms. A learned potential proposed the structures, r²SCAN+rVV10 converged them, and any other method is a single point on those. This sort of step hasn't been checked against measurements. Where 17 of our saddles' energies from the gas were set against experiments, mostly for small molecules on silicon and metals, r²SCAN+rVV10 was off by 0.38 eV on average (70% of their mean size), and too low in 16. On the same structures the error was 0.30 eV (55%) in rev-vdW-DF2, 0.28 eV (51%) in RPBE. RPBE has no dispersion term, so can put a state that dispersion binds, as it does a large adsorbed molecule, far too high. The methods' agreement is therefore also counted without it."], "members": [{"member": "GaAs, at a surface Ga atom at the trench's edge", "r²SCAN+rVV10": 1.5, "HSE06-D3(BJ)": 1.52, "rev-vdW-DF2": 1.36, "RPBE": 1.77, "ωB97M-V": 1.64}, {"member": "InAs, at a surface In atom at the trench's edge", "r²SCAN+rVV10": 1.32, "HSE06-D3(BJ)": 1.31, "rev-vdW-DF2": 1.28, "RPBE": 1.39}], "agreement": {"margin": 0.03, "all methods but RPBE": {"on_each_member's_sign": {"agree": 2, "disagree": 0}, "on_each_pair's_order": {"agree": 1, "disagree": 0}}, "all methods": {"on_each_member's_sign": {"agree": 2, "disagree": 0}, "on_each_pair's_order": {"agree": 1, "disagree": 0}}, "HSE06-D3(BJ) against r²SCAN+rVV10": {"on_each_member's_sign": {"agree": 2, "disagree": 0}, "on_each_pair's_order": {"agree": 1, "disagree": 0}, "mean_difference": 0.005, "mean_absolute_difference_as_percent_of_the_mean_size": 1.1, "mean_absolute_difference_in_changes_between_members_as_percent_of_their_mean_size": 16.7}, "rev-vdW-DF2 against r²SCAN+rVV10": {"on_each_member's_sign": {"agree": 2, "disagree": 0}, "on_each_pair's_order": {"agree": 1, "disagree": 0}, "mean_difference": -0.09, "mean_absolute_difference_as_percent_of_the_mean_size": 6.4, "mean_absolute_difference_in_changes_between_members_as_percent_of_their_mean_size": 55.6}, "RPBE against r²SCAN+rVV10": {"on_each_member's_sign": {"agree": 2, "disagree": 0}, "on_each_pair's_order": {"agree": 1, "disagree": 0}, "mean_difference": 0.17, "mean_absolute_difference_as_percent_of_the_mean_size": 12.1, "mean_absolute_difference_in_changes_between_members_as_percent_of_their_mean_size": 111.1}}}, {"quantity": "the saddle's energy from the gas, in eV", "methods_and_checks": ["Plane-wave PAW DFT on slabs in the DFT code, with no zero-point terms. A learned potential proposed the structures, r²SCAN+rVV10 converged them, and any other method is a single point on those. This sort of step hasn't been checked against measurements. Where 17 of our saddles' energies from the gas were set against experiments, mostly for small molecules on silicon and metals, r²SCAN+rVV10 was off by 0.38 eV on average (70% of their mean size), and too low in 16. On the same structures the error was 0.30 eV (55%) in rev-vdW-DF2, 0.28 eV (51%) in RPBE. RPBE has no dispersion term, so can put a state that dispersion binds, as it does a large adsorbed molecule, far too high. The methods' agreement is therefore also counted without it."], "members": [{"member": "GaAs, at a surface Ga atom at the trench's edge", "r²SCAN+rVV10": 1.39, "HSE06-D3(BJ)": 1.38, "rev-vdW-DF2": 1.29, "RPBE": 1.77, "ωB97M-V": 1.49}, {"member": "InAs, at a surface In atom at the trench's edge", "r²SCAN+rVV10": 0.97, "HSE06-D3(BJ)": 0.98, "rev-vdW-DF2": 0.97, "RPBE": 1.39}], "agreement": {"margin": 0.03, "all methods but RPBE": {"on_each_member's_sign": {"agree": 2, "disagree": 0}, "on_each_pair's_order": {"agree": 1, "disagree": 0}}, "all methods": {"on_each_member's_sign": {"agree": 2, "disagree": 0}, "on_each_pair's_order": {"agree": 1, "disagree": 0}}, "HSE06-D3(BJ) against r²SCAN+rVV10": {"on_each_member's_sign": {"agree": 2, "disagree": 0}, "on_each_pair's_order": {"agree": 1, "disagree": 0}, "mean_difference": 0.0, "mean_absolute_difference_as_percent_of_the_mean_size": 0.8, "mean_absolute_difference_in_changes_between_members_as_percent_of_their_mean_size": 4.8}, "rev-vdW-DF2 against r²SCAN+rVV10": {"on_each_member's_sign": {"agree": 2, "disagree": 0}, "on_each_pair's_order": {"agree": 1, "disagree": 0}, "mean_difference": -0.05, "mean_absolute_difference_as_percent_of_the_mean_size": 4.2, "mean_absolute_difference_in_changes_between_members_as_percent_of_their_mean_size": 23.8}, "RPBE against r²SCAN+rVV10": {"on_each_member's_sign": {"agree": 2, "disagree": 0}, "on_each_pair's_order": {"agree": 1, "disagree": 0}, "mean_difference": 0.4, "mean_absolute_difference_as_percent_of_the_mean_size": 33.9, "mean_absolute_difference_in_changes_between_members_as_percent_of_their_mean_size": 9.5}}}, {"quantity": "the adsorption energy, in eV", "methods_and_checks": ["Plane-wave PAW DFT on slabs in the DFT code, with no zero-point terms. A learned potential proposed the structures, r²SCAN+rVV10 converged them, and any other method is a single point on those. This sort of step hasn't been checked against measurements. Where 17 of our saddles' energies from the gas were set against experiments, mostly for small molecules on silicon and metals, r²SCAN+rVV10 was off by 0.38 eV on average (70% of their mean size), and too low in 16. On the same structures the error was 0.30 eV (55%) in rev-vdW-DF2, 0.28 eV (51%) in RPBE. RPBE has no dispersion term, so can put a state that dispersion binds, as it does a large adsorbed molecule, far too high. The methods' agreement is therefore also counted without it."], "members": [{"member": "GaAs, at a surface Ga atom at the trench's edge", "r²SCAN+rVV10": -0.11, "HSE06-D3(BJ)": -0.14, "rev-vdW-DF2": -0.08, "RPBE": 0.08, "ωB97M-V": -0.15}, {"member": "InAs, at a surface In atom at the trench's edge", "r²SCAN+rVV10": -0.07, "HSE06-D3(BJ)": -0.1, "rev-vdW-DF2": -0.07, "RPBE": 0.03}], "agreement": {"margin": 0.03, "all methods but RPBE": {"on_each_member's_sign": {"agree": 2, "disagree": 0}, "on_each_pair's_order": {"agree": 0, "disagree": 0, "too_close_to_tell": 1}}, "all methods": {"on_each_member's_sign": {"agree": 0, "disagree": 1, "too_close_to_tell": 1}, "on_each_pair's_order": {"agree": 0, "disagree": 1}}, "HSE06-D3(BJ) against r²SCAN+rVV10": {"on_each_member's_sign": {"agree": 2, "disagree": 0}, "on_each_pair's_order": {"agree": 1, "disagree": 0}, "mean_difference": -0.03, "mean_absolute_difference_as_percent_of_the_mean_size": 33.3, "mean_absolute_difference_in_changes_between_members_as_percent_of_their_mean_size": 0.0}, "rev-vdW-DF2 against r²SCAN+rVV10": {"on_each_member's_sign": {"agree": 2, "disagree": 0}, "on_each_pair's_order": {"agree": 0, "disagree": 0, "too_close_to_tell": 1}, "mean_difference": 0.015, "mean_absolute_difference_as_percent_of_the_mean_size": 16.7, "mean_absolute_difference_in_changes_between_members_as_percent_of_their_mean_size": 75.0}, "RPBE against r²SCAN+rVV10": {"on_each_member's_sign": {"agree": 0, "disagree": 1, "too_close_to_tell": 1}, "on_each_pair's_order": {"agree": 0, "disagree": 1}, "mean_difference": 0.145, "mean_absolute_difference_as_percent_of_the_mean_size": 161.1, "mean_absolute_difference_in_changes_between_members_as_percent_of_their_mean_size": 225.0}}}, {"quantity": "the reaction energy, in eV", "methods_and_checks": ["Plane-wave PAW DFT on slabs in the DFT code, with no zero-point terms. A learned potential proposed the structures, r²SCAN+rVV10 converged them, and any other method is a single point on those. This sort of step hasn't been checked against measurements. Where 17 of our saddles' energies from the gas were set against experiments, mostly for small molecules on silicon and metals, r²SCAN+rVV10 was off by 0.38 eV on average (70% of their mean size), and too low in 16. On the same structures the error was 0.30 eV (55%) in rev-vdW-DF2, 0.28 eV (51%) in RPBE. RPBE has no dispersion term, so can put a state that dispersion binds, as it does a large adsorbed molecule, far too high. The methods' agreement is therefore also counted without it."], "members": [{"member": "GaAs, at a surface Ga atom at the trench's edge", "r²SCAN+rVV10": 1.13, "HSE06-D3(BJ)": 1.12, "rev-vdW-DF2": 1.11, "RPBE": 0.91, "ωB97M-V": 1.07}, {"member": "InAs, at a surface In atom at the trench's edge", "r²SCAN+rVV10": 1.25, "HSE06-D3(BJ)": 1.21, "rev-vdW-DF2": 1.22, "RPBE": 1.06}], "agreement": {"margin": 0.03, "all methods but RPBE": {"on_each_member's_sign": {"agree": 2, "disagree": 0}, "on_each_pair's_order": {"agree": 1, "disagree": 0}}, "all methods": {"on_each_member's_sign": {"agree": 2, "disagree": 0}, "on_each_pair's_order": {"agree": 1, "disagree": 0}}, "HSE06-D3(BJ) against r²SCAN+rVV10": {"on_each_member's_sign": {"agree": 2, "disagree": 0}, "on_each_pair's_order": {"agree": 1, "disagree": 0}, "mean_difference": -0.025, "mean_absolute_difference_as_percent_of_the_mean_size": 2.1, "mean_absolute_difference_in_changes_between_members_as_percent_of_their_mean_size": 25.0}, "rev-vdW-DF2 against r²SCAN+rVV10": {"on_each_member's_sign": {"agree": 2, "disagree": 0}, "on_each_pair's_order": {"agree": 1, "disagree": 0}, "mean_difference": -0.025, "mean_absolute_difference_as_percent_of_the_mean_size": 2.1, "mean_absolute_difference_in_changes_between_members_as_percent_of_their_mean_size": 8.3}, "RPBE against r²SCAN+rVV10": {"on_each_member's_sign": {"agree": 2, "disagree": 0}, "on_each_pair's_order": {"agree": 1, "disagree": 0}, "mean_difference": -0.205, "mean_absolute_difference_as_percent_of_the_mean_size": 17.2, "mean_absolute_difference_in_changes_between_members_as_percent_of_their_mean_size": 25.0}}}]}